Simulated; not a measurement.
{"formula": "Li3SbO4", "space_group": "P2/c", "property": "lattice thermal conductivity", "of": {"temperature_K": 600}, "method": {"name": "the phonons' Boltzmann equation with three-phonon, four-phonon and isotope scattering, and wave-like tunnelling between branches, on forces from r²SCAN", "program": "The DFT code, phono3py 4.13 and FourPhonon 1.3, with our own scripts for the force constants", "known_error": "In our tests near 300 K, some in PBEsol, crystals that were too anharmonic for this method or had imaginary modes came out at 0.3 to 4 times the measured value."}, "notes": ["An element's sites are numbered in the order in which the structure lists them.", "Wavevectors q are in the reciprocal axes of the conventional cell.", "The values leave out spin–orbit coupling.", "The remaining notes are on the crystal's structure and ground state.", "The gap in r²SCAN is typically 20 to 30% too narrow, by our tests."], "caution": "Some of these results are doubtful; see the notes after them.", "values": {"conductivity_W_per_m_K": null}, "structure": {"cell": {"a": 5.113, "b": 6.079, "c": 5.113, "beta": 108.54}, "sites": [["Li", "2e", 0, 0.0709, 0.25], ["Li", "2e", 0, 0.6469, 0.25], ["Li", "2f", 0.5, 0.8891, 0.25], ["Sb", "2f", 0.5, 0.3555, 0.25], ["O", "4g", 0.255, 0.1386, 0.0227], ["O", "4g", 0.2762, 0.3977, 0.5061]], "relaxed_in": "r²SCAN", "starting_structure": "a measured one from the Crystallography Open Database"}, "ground_state": {"method": "r²SCAN", "program": "dft", "energy_above_hull_meV_per_atom": 0, "magnetic_order": "none"}, "notes_on_the_results": {"notes": ["The conductivity isn't settled, since at 600 K the calculated widths of its phonons are on average 10.6% of their frequencies, and we trust this perturbation theory only up to 8%. Without four-phonon scattering, whose calculated rates are unsure once they are so high, the mean width would be 5.6%. The fitted force constants give no imaginary phonon.", "The solution itself came to 2.43 W/(m K), as a mean over directions. That and the figures below may be far off, and count as no values. In our tests, crystals that were too anharmonic mostly came out at 0.4 to 0.9 times their measured conductivities, but CuI at 4 times. The force constants were fitted to the forces in 86 randomly displaced supercells, with Born charges found by perturbation theory with r²SCAN.", "By direction, the solution came to 2.20 W/(m K) along a, 2.33 along b and 2.79 along c, and its principal values are 2.16, 2.33 and 2.79. The lowest lies 3° from the normal to b and c.", "The heat capacity is 4.06 MJ/(m³ K). In displacements as large as classical thermal motion's, the cubic forces are 22% of the harmonic ones. The strongest bonds set that figure, which says little of a loosely held atom. Over all the modes, most of which carry little heat, the phonons' widths are on average 10.6% of their frequencies, and would be 5.6% without four-phonon scattering. Four-phonon collisions make 17% of the scattering of those that carry the heat.", "Half of the heat is carried by phonons below 67 cm⁻¹, and nine tenths below 304, in a spectrum that reaches 763. Half is carried by free paths of over 15 nm, in modes that hold 0.32% of the heat capacity. Half is carried by phonons that are faster than 3.9 km/s, and half by those that live longer than 3.1 ps. These medians follow whichever modes still carry the heat, so more scattering can raise them.", "By frequency, in steps of 100 cm⁻¹ from zero, the shares of the heat are 76, 12, 2, 2, 2 and 3%, with 3% above 600. By branch, counted from the lowest at each wavevector, the first 6 carry 17, 43, 26, 1, 1 and 0%, and the other 42 together 12%.", "These are the 8 modes with the largest shares of the heat on this mesh of 567 wavevectors, each with its number of equivalent wavevectors, its frequency, speed and lifetime, and their joint share: branch 2 at q = (0, 1/7, 0), ×2, 35 cm⁻¹, 4.4 km/s, 26 ps, 5.6%; branch 2 at q = (1/9, 0, −1/9), ×2, 40 cm⁻¹, 4.4 km/s, 17 ps, 3.4%; branch 3 at q = (0, 0, 1/9), ×2, 58 cm⁻¹, 7.3 km/s, 6.1 ps, 3.3%; branch 3 at q = (0, 1/7, 0), ×2, 48 cm⁻¹, 5.9 km/s, 8.4 ps, 3.3%; branch 2 at q = (0, 1/7, 1/9), ×4, 46 cm⁻¹, 4.1 km/s, 9.5 ps, 2.9%; branch 3 at q = (0, 1/7, 1/9), ×4, 72 cm⁻¹, 6.4 km/s, 3.6 ps, 2.7%; branch 3 at q = (1/9, 0, 0), ×2, 48 cm⁻¹, 6.1 km/s, 6.4 ps, 2.4%; branch 2 at q = (0, 0, 1/9), ×2, 30 cm⁻¹, 4.1 km/s, 13 ps, 2.1%. The modes nearest Γ also stand for the longer waves that the mesh misses, so their shares, and those of the lowest frequencies, depend on the mesh. The four-phonon rates are sampled at random, so the lifetime and share of a mode that is scattered mostly that way can be far off.", "It would be 16% higher without four-phonon scattering, the same with one isotope of each element, and the same by relaxation times. Tunnelling between modes gives 31% of it, or 0.75 W/(m K), which is left out of the shares of the heat above. Our own correction for the longest sound waves, which phono3py's mesh samples poorly, gives 13% of the conductivity. In grains of 100 nm, whose walls scatter every phonon, it is 2.10 W/(m K), or 86% as much. That includes 0.76 W/(m K) of tunnelling, which was calculated again with the walls' scattering added to the modes' widths. Of the heat in those grains, tunnelling aside, half is carried below 76 cm⁻¹ and nine tenths below 391, and the lowest three branches carry 82%. With tunnelling, the conductivity within such a grain is 1.94 W/(m K) along a, 1.95 along b and 2.43 along c. Tunnelling isn't calculated again for the mean values without four-phonon scattering and with one isotope of each element, but is held at 0.75 W/(m K).", "By the fitted force constants, the lowest optical mode at Γ is 135 cm⁻¹, with 71% of its kinetic energy on Sb, 15% on O (11% on O1) and 14% on Li; and the lowest mode of the waves that double the cell, at q = (1/2, 0, 0), is 76 cm⁻¹, moving the atoms mostly along c, with 68% of its kinetic energy on Sb and 27% on O (18% on O2). A mode can be low because its atoms are heavy, so these shares needn't show which atom is held most loosely.", "At 600 K its phonons are strongly damped. Heat then also shifts their frequencies, which is left out, and can change the value by a third or more.", "A separate calculation of its harmonic spectrum, by frozen waves, found no imaginary mode at its own wavevectors."]}, "run_times": {"this_property": ["Drawing of randomly displaced supercells: 3 s on 4 vCPUs (AMD EPYC).", "r²SCAN single point, 48 runs: from 7 s (48 atoms, 4 k-points) to 17 s (80 atoms, 4 k-points) on 4 vCPUs (AMD EPYC), summing to 11 min.", "r²SCAN single point, 42 runs: from 5 s (64 atoms, 2×2×2 k-mesh) to 12 s (80 atoms, 2×2×2 k-mesh) on 16 vCPUs (AMD EPYC), summing to 6.0 min.", "r²SCAN DFPT permittivity and Born charges with their ground state (16 atoms, 60 k-points, further k-points of its own for the field's response): 11 s on 16 vCPUs (AMD EPYC).", "phono3py and FourPhonon, phonon Boltzmann transport with three-phonon scattering and randomly sampled four-phonon processes, after a fit of force constants to given forces (16 atoms, 567 three-phonon q-points): 10 min on 16 vCPUs (AMD EPYC).", "Together these used 5.1 vCPU-hours."]}}